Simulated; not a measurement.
{"formula": "TlSrPO4", "space_group": "P2_1/m", "property": "Bader charges", "method": {"name": "r²SCAN+rVV10, with Bader's analysis of the density", "program": "our DFT code", "known_error": "In our tests on over 100 crystals, our DFT code's and VASP's mean charges of an element differed by 0.01 e in the median, and by about 0.3 e at most, in perchlorates, where our DFT code's match a calculation with all the electrons."}, "notes": ["A Bader charge is not an oxidation state: in a salt it's usually smaller, and in an alloy it also counts how the atoms share the space.", "Our own script averages the atoms' charges, and gives any maximum of the density on a bond between two like atoms of a non-metal or metalloid to those atoms.", "The values leave out spin–orbit coupling.", "The remaining notes are on the crystal's structure and ground state.", "The gap in r²SCAN+rVV10 is typically 20 to 30% too narrow, by our tests.", "With spin–orbit coupling a gap in r²SCAN+rVV10 is usually too narrow, so it needn't be nearer the real one than the gap without."], "values": {"mean_charges_e": {"Tl": 0.8, "Sr": 1.66, "P": 3.83, "O": -1.57}, "mean_basin_volumes_Å3": {"Tl": 31.5, "Sr": 17.1, "P": 2.8, "O": 16.4}}, "structure": {"cell": {"a": 6.137, "b": 5.413, "c": 7.454, "beta": 105.77}, "sites": [["Tl", "2e", 0.25, 0.25, 0.0832], ["Sr", "2e", 0.2484, 0.25, 0.5865], ["P", "2e", 0.7708, 0.25, 0.6625], ["O", "2e", 0.6312, 0.25, 0.8055], ["O", "2e", 0.6118, 0.25, 0.4617], ["O", "4f", 0.0733, 0.5199, 0.3106]], "relaxed_in": "r²SCAN+rVV10", "starting_structure": "a calculated one from the Alexandria database"}, "ground_state": {"method": "r²SCAN+rVV10", "program": "our DFT code", "energy_above_hull_meV_per_atom": 84, "magnetic_order": "none"}, "run_times": {"this_property": ["Our DFT code, r²SCAN+rVV10 single point with Bader charges (14 atoms, 160 k-points): 20 s on 16 vCPUs (Intel Xeon)."]}}